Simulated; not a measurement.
{"formula": "Zr2Ni2InSb", "space_group": "I-42d", "property": "surface energy and band edges", "of": {"face": "(1 0 1)", "terminations": ["Ni, with ZrSb at 0.69 Å beneath it as cut", "ZrSb, with Ni at 0.62 Å beneath it as cut"]}, "method": {"name": "r²SCAN on a slab, with HSE06 for the band edges that are marked so", "program": "dft", "known_error": "In our tests on ten faces, ionisation energies were on average 0.4 eV off in HSE06 and 0.8 in r²SCAN, and up to 1.1 and 1.7 too low (MgO), and seven faces' affinities 0.3 and 0.4 eV off on average, and up to 0.9 and 1.2; the surface energy is untested."}, "notes": ["The slab has no spin, so any moment that Ni would take up at the face is left out.", "The band edges are the crystal's own, and leave out the face's states in the gap, which either side may hold.", "The cut breaks 9.6 Zr–Ni (2.64 to 2.65 Å), 9.6 Zr–Sb (3.05 to 3.11 Å), 7.2 Ni–Sb (2.61 Å), 4.8 Zr–In (3.05 Å) and 2.4 Ni–In (2.68 Å) bonds per nm², for the two new faces together.", "The slab's two sides differ, so its energy and stress are their means, and any pair of numbers is in the order of the terminations.", "The slab is bare and stoichiometric. A learned potential (PET-OMat) chose its cut and starting positions, from which r²SCAN relaxed it, with its middle held. A reconstruction may have been missed.", "The values leave out spin–orbit coupling.", "The remaining notes are on the crystal's structure and ground state.", "In an intermetallic compound, boride, carbide or silicide of a transition metal, the gap in r²SCAN can be too wide as well as too narrow."], "values": {"mean_surface_energy_J_per_m2": 1.95, "ionisation_energy_eV": [4.25, 4.3], "electron_affinity_eV": [3.65, 3.7], "ionisation_energy_hse06_eV": [4.25, 4.32], "electron_affinity_hse06_eV": [3.67, 3.75], "filled_surface_states_above_valence_top_eV": 0.3, "mean_tensile_surface_stress_averaged_over_directions_N_per_m": 0.8, "outer_atoms_move_out_from_slab_middle_A": [{"Ni": -0.2}, {"Zr": -0.23, "Sb": 0.06}]}, "structure": {"cell": {"a": 6.107, "c": 12.239}, "sites": [["Zr", "8c", 0, 0, 0.2459], ["Ni", "8d", 0.2598, 0.25, 0.125], ["In", "4a", 0, 0, 0], ["Sb", "4b", 0, 0, 0.5]], "relaxed_in": "r²SCAN", "starting_structure": "a calculated one from the Open Quantum Materials Database", "slab": {"atoms": 36, "thickness_A": 16.4, "surface_cell": {"a": 6.11, "b": 7.49, "gamma": 114.1}}}, "ground_state": {"method": "r²SCAN", "program": "dft", "energy_above_hull_meV_per_atom": 0, "magnetic_order": "none"}, "notes_on_the_results": {"notes": ["Another cut of this face gives 1.95 J/m²."]}, "run_times": {"this_property": ["The learned potential PET-OMat, first guess at the structure, which DFT may not use (12 atoms): 9 s on 4 vCPUs (AMD EPYC).", "The learned potential PET-OMat, screening and relaxations of candidate slabs, 3 runs (at most 128 atoms): from 31 s (1 face) to 3.5 min (12 faces) on 16 vCPUs (AMD EPYC), summing to 4.8 min.", "r²SCAN single point, 21 runs: from 17 s (24 atoms, 20 k-points, cell with vacuum) to 4.2 min (60 atoms, 56 k-points, cell with vacuum) on 16 vCPUs, summing to 35 min.", "r²SCAN single point, 7 runs: from 49 s (24 atoms, 9 k-points, cell with vacuum) to 2.9 min (24 atoms, 105 k-points) on 4 vCPUs (Intel Xeon), summing to 9.9 min.", "r²SCAN relaxation in a fixed cell, 13 runs (cell with vacuum): from 17 s (24 atoms, 16 k-points, 5 steps) to 3.2 min (60 atoms, 25 k-points, 4 steps) on 16 vCPUs, summing to 20 min.", "r²SCAN single point with band energies, 3 runs (cell with vacuum): from 2.7 min (36 atoms, 20 k-points, bands at 20 k-points) to 12 min (60 atoms, 56 k-points, bands at 16 k-points) on 16 vCPUs (Intel Xeon), summing to 20 min.", "r²SCAN single point with band energies (12 atoms, 75 k-points, bands at 1 k-point): 19 s on 4 vCPUs (Intel Xeon).", "HSE06 single point with band energies (12 atoms, 75 k-points, bands at 2 k-points): 80 s on 16 vCPUs (Intel Xeon).", "HSE06 single point, 5 runs (cell with vacuum): from 2.3 min (24 atoms, 9 k-points) to 8.1 min (48 atoms, 6 k-points) on 16 vCPUs (Intel Xeon), summing to 25 min.", "Together these used 29 vCPU-hours.", "These runs were for 5 cuts of its faces together."]}}